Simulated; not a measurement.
{"formula": "Ba4Bi3MnO12", "space_group": "Im-3m", "property": "Bader charges", "method": {"name": "r²SCAN, with Bader's analysis of the density", "program": "our DFT code", "known_error": "In our tests on over 100 crystals, our DFT code's and VASP's mean charges of an element differed by 0.01 e in the median, and by about 0.3 e at most, in perchlorates, where our DFT code's match a calculation with all the electrons."}, "notes": ["A Bader charge is not an oxidation state: in a salt it's usually smaller, and in an alloy it also counts how the atoms share the space.", "Our own script averages the atoms' charges, and gives any maximum of the density on a bond between two like atoms of a non-metal or metalloid to those atoms.", "Electrons between the atoms, as in an electride, count as an atom's unless the density has a maximum there.", "The values leave out spin–orbit coupling.", "The remaining notes are on the crystal's structure and ground state.", "Without a U, r²SCAN can turn an insulating oxide or halide with moments into a metal.", "r²SCAN can give a metal moments that are too large, or that the real one lacks, and can choose the wrong order."], "values": {"mean_charges_e": {"Ba": 1.6, "Bi": 2.3, "Mn": 1.91, "O": -1.27}, "mean_basin_volumes_Å3": {"Ba": 23.2, "Bi": 13.4, "Mn": 7.6, "O": 13.8}}, "structure": {"cell": {"a": 8.495}, "sites": [["Ba", "8c", 0.25, 0.25, 0.25], ["Bi", "6b", 0, 0.5, 0.5], ["Mn", "2a", 0, 0, 0], ["O", "12d", 0.25, 0, 0.5], ["O", "12e", 0.2363, 0, 0]], "relaxed_in": "r²SCAN", "starting_structure": "a calculated one from the Alexandria database"}, "ground_state": {"method": "r²SCAN", "program": "our DFT code", "energy_above_hull_meV_per_atom": 70, "magnetic_order": "antiferromagnetic"}, "run_times": {"this_property": ["Our DFT code, r²SCAN single point with Bader charges (40 atoms, 128 k-points, spin-polarised): 20 s on 16 vCPUs (AMD EPYC)."]}}